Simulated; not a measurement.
{"series": "Guests making the same hops into vacancies of amorphous TaC, in which only the guest changes", "guest": "Ta", "host": "amorphous TaC", "what": "One Ta atom on a site of Ta, hopping into a vacancy of that site's element beside it. A real glass needn't diffuse by vacancies, which can close up, above all when it's warm.", "method": "Plane-wave PAW DFT in our DFT code, in neutral cells at the host's own lattice, with a Gaussian smearing of 0.1 eV and no vibrational terms. r²SCAN relaxed the atoms to about 0.025 eV/Å, and ran climbing-image elastic bands to 0.06, at the one k-point (¼, ¼, ¼) and without the program's default test that a top has only one unstable direction. Its energies are single points with a search for lower electronic states, on a shifted 2×2×2 mesh, with a smooth cutoff centred on 510 eV, and are extrapolated to no smearing. PBEsol and RPBE have the same structures, scaled to the host's volume in that functional, with no relaxation or search of their own, so a very low barrier can come out negative. They start from r²SCAN's state, or for a foreign guest from V to Ni afresh, with a moment on it.", "search": "The learned potential PET-MAD-S 1.6 tried 24 random vacancies, each with up to three of its nearest like atoms. 20 stayed open at both ends of a hop with a barrier, and each took its easiest such hop. r²SCAN ran 12 of them for the host's own atom, and these are among those that it confirmed. So they aren't a fair sample of all its sites, and probably favour that atom over a guest. A guest starts from that atom's band. The potential also relaxed three bowed paths for it, and r²SCAN ran the lowest that went another way, if that was about as low. Other neighbours' hops, and the vacancy's way back round the guest, weren't tried.", "definitions": "The substitution energy is that of exchanging a host atom for the guest, with both elements as reservoirs. It and the binding count from any lower state to which the host relaxed once its atom was put back (host_settled_by_eV). A vacancy's formation energy is against its own element too. The binding is positive where the guest makes the vacancy cheaper to form. The barrier is the path's top over its start. The activation over the host's own atom is the guest's barrier, less that atom's on the same hop and less the binding. An element's reference is its crystal, relaxed in each functional: body-centred cubic Ta. A rate is (kT/h) exp(−barrier/kT), with that prefactor assumed, for a guest that is already at the start. It ignores the hop back, and so is no rate of diffusion. Neighbours lie within 0.45 Å of the sum of the two covalent radii. Charges and volumes are Bader's, and are null where the program warned of unstable basins at or beside the guest, and for Be, whose charges proved erratic. Moments are Hirshfeld's, and in a host that is otherwise no magnet a small one on the cell alone may be an artefact. atoms_near lists those within 3.6 Å of the guest, by their x, y and z from it in Å. band is at the one k-point, and gives each image's distance of the guest from its start in Å, and its energy in eV. Of the other bands, an unfinished one was usually stopped as too high, so its top is no saddle, and one to no well ends under 0.05 eV below its top. band's_warnings are the program's own codes. estimated_change_at_a_relaxed_volume_eV comes from the pressures and the bulk modulus, and isn't included in any value.", "lab_check": "This sort of host hasn't been checked. In metallic glasses, changes between guests in the main method's mean activation over the host's own atom missed those in measured activation energies of diffusion by 105% of their size.", "known_errors": "Sites differ, and one guest's barriers in one host scatter by a median 60% of their mean. A missed path leaves a barrier too high. Twice as many bowed paths from another seed moved 48 barriers by a mean of 0.000 eV (0.0% of their mean size). Going from the one k-point to the mesh moved 1309 barriers of voids and vacancies by a mean of 0.05 eV (5% of their mean size), and a 3×3×3 mesh then moved 16 voids' barriers by a mean of 0.02 eV (1% of their mean size). VASP's r²SCAN, on the same structures, differed from 23 barriers by a mean of 0.005 eV (0.5% of their mean size). The test of a top's order left 13 voids' barriers unchanged, 12 of them in metallic glasses. Three more, in trial cells of nitrides, gave no comparison, as the repeat found a lower start. No larger cell was tried.", "the_host": {"cells": "3 periodic cells with no surface, chosen from four or five for a low energy and no strong Bragg peak, though so small a cell can be partly ordered or demixed. Learned potentials quenched them from the melt (NEP89, under 1 GPa, at about 800 K/ps; PET-MAD-S 1.6 at about 400 K/ps). The learned PET-MAD-S 1.6 annealed each briefly and kept whichever of 440 or more local disturbances, swaps of unlike atoms among them, lowered it, and r²SCAN relaxed it to about zero stress. Such a glass can still settle further, and a deposited film can be more porous, less pure or crystalline.", "atoms_in_a_cell": {"C": 56, "Ta": 56}, "in_r²SCAN_without_spin": {"density_g_cm3": 13.17, "one_cell's_rough_bulk_modulus_GPa": 240, "states_at_the_Fermi_level_per_eV_and_atom": 0.29, "mean_Bader_charges_e": {"C": -1.66, "Ta": 1.66}}}, "over_the_hops": {"on_Ta_sites": {"barrier_eV": {"count": 4, "mean": {"r²SCAN": 1.42, "PBEsol": 1.49, "RPBE": 1.38}, "r²SCAN's_range": [0.95, 1.77], "r²SCAN's_standard_error": 0.17, "methods'_agreement_beyond_0.05_eV": {"on_each_member's_sign": {"agree": 4, "disagree": 0}, "on_each_pair's_order": {"agree": 5, "disagree": 0, "too_close_to_tell": 1}}}}}, "hops": [{"hop": 1, "cell": 1, "between_sites_of": "Ta", "barrier_eV": {"r²SCAN": 0.95, "PBEsol": 1.05, "RPBE": 0.99}, "end_over_start_eV": {"r²SCAN": -0.02, "PBEsol": 0.08, "RPBE": 0.03}, "log10_of_the_hop's_rate_per_s": {"100 °C": {"r²SCAN": 0.1, "PBEsol": -1.3, "RPBE": -0.5, "spread": 1.4}, "400 °C": {"r²SCAN": 6.1, "PBEsol": 5.3, "RPBE": 5.7, "spread": 0.8}}, "in_r²SCAN": {"at_the_start": {"neighbours": {"C": {"count": 4, "shortest_Å": 1.99, "mean_Å": 2.19}, "Ta": {"count": 12, "shortest_Å": 3.08, "mean_Å": 3.39}}, "charge_e": 1.72, "volume_Å³": 14.3, "moment_μB": 0.0, "atoms_near": "C -1.38 0.07 1.42; C -1.37 -1.08 -1.30; C 0.72 1.89 -1.07; C 1.39 -0.97 1.56; Ta -0.31 -1.13 2.85; Ta 0.19 3.07 0.64; Ta 0.97 -2.91 0.70; C 2.77 0.01 -1.59; Ta -0.11 -2.17 -2.38; Ta 3.10 -0.97 0.29; Ta 1.29 0.98 -2.95; Ta 2.88 1.75 -0.11; Ta 1.93 0.92 2.62; Ta -1.29 1.76 2.64"}, "at_the_top": {"neighbours": {"C": {"count": 5, "shortest_Å": 1.98, "mean_Å": 2.25}, "Ta": {"count": 9, "shortest_Å": 3.02, "mean_Å": 3.42}}, "charge_e": 2.01, "volume_Å³": 13.1, "moment_μB": 0.0, "atoms_near": "C 0.02 -1.71 -0.98; C 0.25 -0.56 1.93; C -1.06 1.10 -1.56; C 2.09 1.24 -0.59; C -1.95 0.03 -1.69; C -0.48 2.44 1.53; C -2.76 -0.07 1.04; Ta 0.53 2.47 -1.65; Ta -0.19 -0.40 -3.06; C -0.27 3.17 0.31; Ta 1.69 2.52 1.06; Ta -1.73 -1.04 2.61; Ta 0.24 1.17 3.10"}, "moving_most_across_the_top": "the guest", "at_the_end": {"neighbours": {"C": {"count": 6, "shortest_Å": 2.05, "mean_Å": 2.26}, "Ta": {"count": 9, "shortest_Å": 2.91, "mean_Å": 3.32}}, "charge_e": 1.99, "volume_Å³": 12.5, "moment_μB": 0.0}, "jump_Å": 2.41, "neighbours_left_behind": 9, "other_atoms_that_moved_over_1_Å": [], "band": [[0.0, 0.0], [0.2, 0.22], [0.7, 0.76], [1.1, 0.74], [1.4, 0.79], [1.7, 0.94], [2.0, 0.56], [2.3, 0.08], [2.4, -0.01]], "moved_with_spin": false, "rise_in_the_cell's_pressure_from_start_to_top_GPa": 0.77, "estimated_change_at_a_relaxed_volume_eV": {"barrier": 0.01}}}, {"hop": 2, "cell": 2, "between_sites_of": "Ta", "barrier_eV": {"r²SCAN": 1.48, "PBEsol": 1.48, "RPBE": 1.42}, "end_over_start_eV": {"r²SCAN": 0.15, "PBEsol": 0.55, "RPBE": 0.25}, "vacancy's_formation_energy_with_no_guest_eV": {"r²SCAN": 2.58, "PBEsol": 2.63, "RPBE": 2.32}, "log10_of_the_hop's_rate_per_s": {"100 °C": {"r²SCAN": -7.0, "PBEsol": -7.1, "RPBE": -6.3, "spread": 0.8}, "400 °C": {"r²SCAN": 2.1, "PBEsol": 2.1, "RPBE": 2.5, "spread": 0.4}}, "in_r²SCAN": {"at_the_start": {"neighbours": {"C": {"count": 5, "shortest_Å": 2.15, "mean_Å": 2.25}, "Ta": {"count": 9, "shortest_Å": 2.93, "mean_Å": 3.15}}, "charge_e": 1.74, "volume_Å³": 12.8, "moment_μB": 0.0}, "at_the_top": {"neighbours": {"C": {"count": 6, "shortest_Å": 2.1, "mean_Å": 2.4}, "Ta": {"count": 10, "shortest_Å": 2.76, "mean_Å": 3.29}}, "charge_e": 1.81, "volume_Å³": 13.1, "moment_μB": 0.0, "atoms_near": "C -0.30 1.96 -0.70; C 0.90 -1.02 1.60; C -1.93 -1.09 0.74; C -0.11 -2.15 -1.13; C 2.39 0.93 0.30; Ta -0.40 -2.57 0.92; C -0.60 1.56 2.31; Ta 1.20 2.56 0.91; Ta -2.24 -1.46 -1.39; Ta -2.01 1.37 -1.87; Ta 2.94 -1.02 0.78; C 1.56 0.39 -2.87; Ta -1.67 2.77 0.79; C -1.32 -0.32 -3.15; Ta -3.35 0.37 0.89; Ta 0.42 -1.67 -3.12; C -0.64 0.77 3.46"}, "moving_most_across_the_top": "the guest", "at_the_end": {"neighbours": {"C": {"count": 5, "shortest_Å": 2.05, "mean_Å": 2.15}, "Ta": {"count": 8, "shortest_Å": 2.9, "mean_Å": 3.13}}, "charge_e": 1.88, "volume_Å³": 11.9, "moment_μB": 0.0}, "jump_Å": 2.32, "neighbours_left_behind": 8, "other_atoms_that_moved_over_1_Å": [], "band": [[0.0, 0.0], [0.1, 0.21], [0.5, 1.1], [1.0, 1.46], [1.5, 1.25], [2.0, 0.69], [2.2, 0.23], [2.2, 0.33], [2.3, 0.13]], "moved_with_spin": false, "rise_in_the_cell's_pressure_from_start_to_top_GPa": 0.34, "estimated_change_at_a_relaxed_volume_eV": {"barrier": 0.02}}}, {"hop": 3, "cell": 2, "between_sites_of": "Ta", "barrier_eV": {"r²SCAN": 1.49, "PBEsol": 1.47, "RPBE": 1.4}, "end_over_start_eV": {"r²SCAN": -0.54, "PBEsol": -0.3, "RPBE": -0.48}, "vacancy's_formation_energy_with_no_guest_eV": {"PBEsol": 3.8, "RPBE": 3.34}, "log10_of_the_hop's_rate_per_s": {"100 °C": {"r²SCAN": -7.3, "PBEsol": -6.9, "RPBE": -6.0, "spread": 1.3}, "400 °C": {"r²SCAN": 2.0, "PBEsol": 2.2, "RPBE": 2.7, "spread": 0.7}}, "in_r²SCAN": {"at_the_start": {"neighbours": {"C": {"count": 5, "shortest_Å": 2.11, "mean_Å": 2.22}, "Ta": {"count": 9, "shortest_Å": 2.91, "mean_Å": 3.24}}, "charge_e": 1.91, "volume_Å³": 13.0, "moment_μB": 0.0, "atoms_near": "C -1.20 -1.11 1.33; C 1.61 -1.33 0.36; C -0.41 1.38 -1.74; C -0.54 -1.65 -1.49; C -1.27 1.61 1.12; Ta -1.95 -0.17 -2.16; C 1.47 1.33 2.20; Ta -2.95 0.35 0.50; Ta -0.78 0.48 2.93; Ta 1.04 -2.90 -0.82; Ta -1.79 -2.76 0.01; Ta 1.15 2.75 -1.44; Ta 0.76 -2.39 2.17; C -2.40 -1.01 2.12; Ta -1.86 2.82 -0.68; C 2.08 0.34 2.91"}, "at_the_top": {"neighbours": {"C": {"count": 4, "shortest_Å": 2.05, "mean_Å": 2.21}, "Ta": {"count": 8, "shortest_Å": 2.86, "mean_Å": 3.45}}, "charge_e": 1.95, "volume_Å³": 14.3, "moment_μB": 0.0}, "moving_most_across_the_top": "the guest", "at_the_end": {"neighbours": {"C": {"count": 5, "shortest_Å": 1.98, "mean_Å": 2.12}, "Ta": {"count": 9, "shortest_Å": 2.92, "mean_Å": 3.35}}, "charge_e": 1.9, "volume_Å³": 12.8, "moment_μB": 0.0}, "jump_Å": 2.66, "neighbours_left_behind": 10, "other_atoms_that_moved_over_1_Å": [], "band": [[0.0, 0.0], [0.1, 0.58], [0.1, 0.75], [0.5, 1.16], [0.6, 1.03], [1.1, 1.47], [1.6, 1.57], [2.1, 0.7], [2.6, -0.59], [2.7, -0.35], [2.7, -0.65]], "moved_with_spin": false, "rise_in_the_cell's_pressure_from_start_to_top_GPa": 0.27, "estimated_change_at_a_relaxed_volume_eV": {"barrier": 0.01}}}, {"hop": 4, "cell": 3, "between_sites_of": "Ta", "barrier_eV": {"r²SCAN": 1.77, "PBEsol": 1.96, "RPBE": 1.72}, "end_over_start_eV": {"r²SCAN": -0.34, "PBEsol": -0.4, "RPBE": -0.32}, "vacancy's_formation_energy_with_no_guest_eV": {"r²SCAN": 3.44, "PBEsol": 4.07, "RPBE": 3.24}, "log10_of_the_hop's_rate_per_s": {"100 °C": {"r²SCAN": -11.0, "PBEsol": -13.5, "RPBE": -10.3, "spread": 3.2}, "400 °C": {"r²SCAN": -0.1, "PBEsol": -1.5, "RPBE": 0.3, "spread": 1.8}}, "in_r²SCAN": {"at_the_start": {"neighbours": {"C": {"count": 4, "shortest_Å": 2.07, "mean_Å": 2.27}, "Ta": {"count": 12, "shortest_Å": 3.08, "mean_Å": 3.32}}, "charge_e": 1.41, "volume_Å³": 15.7, "moment_μB": 0.0, "atoms_near": "C -1.91 -0.03 0.77; C 1.58 1.23 1.05; C 0.01 -1.41 -1.88; C 0.71 1.39 -1.85; Ta 1.82 -0.31 -2.46; Ta 0.86 -2.33 1.85; Ta 0.89 0.58 2.94; Ta -1.33 -0.17 -2.91; Ta 2.15 2.32 -0.69; Ta -3.12 1.09 -0.70; C -1.74 2.87 0.39; Ta 1.18 -3.00 -1.06; Ta -1.90 -1.14 2.58; Ta 3.43 -0.05 0.31; Ta 0.24 3.10 1.49; C 0.03 1.50 -3.12; Ta -0.60 3.10 -1.50; Ta -2.54 1.53 2.01"}, "at_the_top": {"neighbours": {"C": {"count": 3, "shortest_Å": 2.03, "mean_Å": 2.25}, "Ta": {"count": 9, "shortest_Å": 2.76, "mean_Å": 3.3}}, "charge_e": 1.27, "volume_Å³": 17.8, "moment_μB": 0.0, "atoms_near": "C -1.72 0.72 0.80; C 0.60 -0.50 -2.03; C 0.38 -2.51 0.28; Ta 1.46 -1.37 1.91; Ta 1.80 -2.07 -1.15; Ta -1.37 -0.22 2.64; Ta -0.80 0.77 -2.95; C 2.14 2.29 1.09; Ta -2.55 2.17 -0.67; Ta 2.32 0.70 -2.44; C 1.35 2.49 -1.98; Ta 1.44 1.49 2.87; C -2.77 0.47 -2.16"}, "moving_most_across_the_top": "the guest", "at_the_end": {"neighbours": {"C": {"count": 6, "shortest_Å": 2.11, "mean_Å": 2.38}, "Ta": {"count": 12, "shortest_Å": 3.07, "mean_Å": 3.36}}, "charge_e": 1.88, "volume_Å³": 13.4, "moment_μB": 0.0}, "jump_Å": 2.77, "neighbours_left_behind": 9, "other_atoms_that_moved_over_1_Å": [], "band": [[0.0, 0.0], [0.1, -0.01], [0.4, 0.73], [1.1, 1.82], [1.6, 1.49], [2.1, 0.76], [2.5, -0.11], [2.7, -0.37], [2.8, -0.47]], "moved_with_spin": false, "rise_in_the_cell's_pressure_from_start_to_top_GPa": 1.05, "estimated_change_at_a_relaxed_volume_eV": {"barrier": -0.04}}}], "run_times": ["r²SCAN relaxations and elastic bands in our DFT code, for a hop into a vacancy, 4 runs (111 atoms): 25 to 54 s each on one H200.", "searches for lower electronic states, and single points in r²SCAN, PBEsol and RPBE, in our DFT code, 6 runs (111 to 112 atoms): 33 to 118 s each on one H200.", "r²SCAN relaxation of an element's crystal in our DFT code (1 atoms): 11 s on 8 vCPUs (AMD EPYC).", "PBEsol relaxation of an element's crystal in our DFT code (1 atoms): 8 s on 8 vCPUs (AMD EPYC).", "RPBE relaxation of an element's crystal in our DFT code (1 atoms): 9 s on 8 vCPUs (AMD EPYC).", "searches for lower electronic states, and single points in r²SCAN, PBEsol and RPBE, in our DFT code (112 atoms): 33 s on one H100."]}